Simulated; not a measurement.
{"step": "MoBr* + H* → Mo* + HBr*", "face": "Mo(111)", "about": "Part of a network of reactions for the thermal atomic layer deposition of Mo on itself. The slab was cut from the crystal at rev-vdW-DF2's lattice (a = 3.149 Å), and is 9.7 Å thick, with its lowest 50% of atoms held. In rev-vdW-DF2 its surface energy is 8% above that of the lowest face that was tried, (110). In rev-vdW-DF2's tests of this slab with Cl, CO and an adatom, a finer k-mesh than the energies' moved an energy of adsorption by up to 0.03 eV (1.5%), a wider cell (where the site was the same) by 0.010 eV (0.6%), and more held layers by 0.06 eV (3.7%), where the percentages are of those energies' mean size.", "method": "Plane-wave PAW DFT in our DFT code. rev-vdW-DF2 made the structures and vibrations, from starts that learned potentials proposed, and r²SCAN+rVV10, optB88-vdW and RPBE are single points on those structures. optB88-vdW is close kin to rev-vdW-DF2, so their agreement shows little, and RPBE has no dispersion, so it binds large fragments too weakly. A star marks what is adsorbed. Each fragment is alone in its cell on a clean face, where a film that grows is crowded and rough. Energies are electronic, with no zero-point energy unless they say so. The slab is Mo84, with its lowest 42 atoms held, in a cell of 1.20 nm² by 25 Å, with a dipole correction. Its k-mesh is 2×2 shifted for structures and 3×3 shifted for energies, which are extrapolated from a Gaussian smearing of 0.2 eV. Each energy had a search for lower electronic states. rev-vdW-DF2's also tested for a magnet, and the other methods have spin only where it found one. Wavenumbers are with the slab held still, so by the reduced mass the stretch of a bond to one of its atoms is too low, by up to about half where that atom is much the lighter. Reactants and products are each at their lowest found, and apart, from runs that aren't among those timed here. Atoms count as bonded within 1.22 times the sum of their covalent radii plus 0.1 Å, and hollows of different stacking aren't told apart.", "search": "The learned potential PET-MAD began 36 scans and 80 guesses with the bonds half made, and refined the lowest. DFT tried 1 of the lowest paths, and a lower one may exist. Moves between sites and conformers are taken to be faster than the step. One calculator jumped between all these structures, which is the likely cause of any warning on its trajectory's energy.", "known_errors": ["Against 15 barriers of small molecules on Ru, Rh, Ir and NiAl, derived from measurements (three are those of functionals that match molecular beams, one of them RPBE), the mean absolute error was 0.41 eV (46% of the mean size) in rev-vdW-DF2, 0.50 (55%) in r²SCAN+rVV10, 0.35 (39%) in optB88-vdW and 0.16 (18%) in RPBE. On average rev-vdW-DF2 put the 7 from the gas 0.56 eV (77%) too low, the 5 splittings on the surface 0.29 eV (31%) too low and the 3 recombinations 0.28 eV (22%) too high. In rev-vdW-DF2, 29 differences between them of over 0.2 eV (0.87 on average) were 58% off, and 86% had the right sign. So rev-vdW-DF2 missed our pass mark (0.2 eV and 25%, with differences under 50% off and 85% right in sign). RPBE met it. Trends between faces are barely tested. No measured case had a halogen, a precursor or a large ligand, or was on Mo or a silicide.", "In all 26 whole reactions that were checked against tabulated enthalpies (of metal halides, carbonyls and RuO₄), all four methods put the way from the gaseous precursor to the film too far uphill, by a mean 1.6 to 1.9 eV a molecule (47% to 57% of the mean size). Their spread doesn't show this error, and how it's shared among the steps is unknown.", "A random 162 steps were searched again on PET-MAD alone, about three times as hard and from another seed. In rev-vdW-DF2 its top was over 0.1 eV lower (about 14% of a typical barrier) in 24, and that much higher in 11. Only 10 of the lower ones were converged saddles that lead to the products, and those were at most 0.5 eV lower.", "As a test of the program alone, VASP made r²SCAN+rVV10 single points on the same structures for 1099 steps of smaller fragments without spin. Its barriers differed from our DFT code's by a mean 0.004 eV (0.6% of their mean size), and by at most 0.03."], "outcome": "On the lowest proposed path DFT found no saddle, and its products relaxed straight back to the reactants. The path may rise further, so the barrier is a lower bound for it. The top is no stationary point: DFT relaxed it with its reacting coordinates held where PET-MAD's path was highest, and with springs on any other bond within the adsorbate that was about to part.", "reaction_energy_eV": {"rev-vdW-DF2": 2.52, "r²SCAN+rVV10": 2.81, "optB88-vdW": 2.53, "RPBE": 2.49, "range": "0.32 eV, 12% of their mean size (0.29 eV without RPBE)", "signs": "agree"}, "in_rev-vdW-DF2": {"apart": {"MoBr*": "Mo to 7 Mo; Br to 1 Mo", "H*": "H to 2 Mo", "Mo*": "Mo to 7 Mo", "HBr*": "Br to 1 Mo"}, "along_the_path": {"before": {"eV_against_the_top_on_the_structures_mesh": -2.15, "parting_Mo1–Br2_Å": 3.33, "forming_Br2–H3_Å": 3.36, "bonded": "Mo to 7 Mo; Br to 3 Mo; H to 2 Mo"}, "top": {"eV_against_the_top_on_the_structures_mesh": 0.0, "parting_Mo1–Br2_Å": 4.52, "forming_Br2–H3_Å": 1.54, "bonded": "Mo to 7 Mo; Br to 1 Mo"}}, "at_the_top": {"bonds_to_the_slab_Å": {"Mo1–Mo(s)": [2.41, 2.64, 2.67, 2.69, 3.01, 3.02, 3.05], "Br2–Mo(s)": [2.82]}, "own_bonds_Å": {"Br2–H3": 1.54}, "bader_charge_e": -0.52, "bader_charges_e": {"Mo1": -0.16, "Br2": -0.36, "H3": -0.0}, "work_function_eV": {"clean": 4.27, "with_it": 4.27}, "d_band_centre_of_the_bonded_atoms_when_clean_eV": -0.16, "largest_move_of_a_slab_atom_Å": 0.13, "wavenumbers_cm-1": "340i 294i 58i 69 99 116 120 204 1083", "structure_Å": "Mo1 0.00 0.00 0.84; Br2 -0.32 -4.34 2.07; H3 -1.38 -4.12 0.98; Mo(s) -0.01 -0.02 -1.57; Mo(s) -2.56 0.47 -0.68; Mo(s) 0.85 -2.48 -0.70; Mo(s) 1.72 1.94 -0.68; Mo(s) -0.83 2.38 0.06; Mo(s) 2.50 -0.50 0.06; Mo(s) -1.68 -1.95 0.07; Mo(s) 1.61 -4.87 0.08"}}, "notes": ["In rev-vdW-DF2, r²SCAN+rVV10, optB88-vdW, RPBE the top lies below the reactants or the products, so the barrier is only the rise to the higher of those."], "run_times": ["a search for a fragment's poses with the learned potential PET-MAD (86 atoms): 220 s on 16 vCPUs (Intel Xeon).", "a search for a step's saddles with the learned potential PET-MAD (87 atoms): 2,180 s on 16 vCPUs (Intel Xeon).", "rev-vdW-DF2 search for a saddle and its ends in our DFT code, with the learned potential PET-MAD choosing the steps (87 atoms): 1,976 s on 16 vCPUs (Intel Xeon).", "rev-vdW-DF2 relaxation of a slab in our DFT code (84 atoms): 71 s on 16 vCPUs (Intel Xeon).", "rev-vdW-DF2 single point on a slab in our DFT code, with a search for lower electronic states, 3 runs (84 to 87 atoms): 55 to 929 s each on 16 vCPUs (AMD EPYC, Intel Xeon).", "r²SCAN+rVV10 single point on a slab in our DFT code, with a search for lower electronic states, 2 runs (84 to 87 atoms): 183 to 426 s each on 16 vCPUs (AMD EPYC, Intel Xeon).", "optB88-vdW single point on a slab in our DFT code, with a search for lower electronic states, 2 runs (84 to 87 atoms): 81 to 292 s each on 16 vCPUs (Intel Xeon).", "RPBE single point on a slab in our DFT code, with a search for lower electronic states, 2 runs (84 to 87 atoms): 168 to 224 s each on 16 vCPUs (Intel Xeon).", "rev-vdW-DF2 force constants of an adsorbate by finite differences in our DFT code (87 atoms): 727 s on 16 vCPUs (Intel Xeon)."]}